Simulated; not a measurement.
{"formula": "SrRh2Sb2", "space_group": "P4/nmm", "property": "magnetic moments under pressure", "method": {"name": "r²SCAN, from cells of slightly less and more volume with the shape and atoms relaxed, at 0 K", "program": "dft", "known_error": "In our tests of r²SCAN on three strongly magnetic metals, the net moment's fall with pressure was within 12% of the measured one in two of them, but three times too small in YFe₂, and in 29 crystals whose d ln m/d ln V was 1 or more, another meta-GGA found no magnetic order in half, and typically differed by a factor of two in the rest."}, "notes": ["The values leave out spin–orbit coupling."], "caution": "Some of these results are doubtful; see the notes after them.", "structure": {"origin_choice": 2, "cell": {"a": 4.579, "c": 10.55}, "sites": [["Sr", "2c", 0.25, 0.25, 0.2489], ["Rh", "2a", 0.75, 0.25, 0], ["Rh", "2c", 0.25, 0.25, 0.6225], ["Sb", "2b", 0.75, 0.25, 0.5], ["Sb", "2c", 0.25, 0.25, 0.8724]], "relaxed_in": "r²SCAN", "starting_structure": "a calculated one, made by putting other elements into a structure from the Materials Project or the Crystallography Open Database and relaxing it with the learned potential PET-OMat"}, "values": {"log_moment_slope_with_log_volume": 1.69, "hydrostatic_bulk_modulus_GPa": 102}, "ground_state": {"method": "r²SCAN", "program": "dft", "energy_above_hull_meV_per_atom": 0, "magnetic_order": "antiferromagnetic", "kind_of_order_is_decided_in_this_method": false}, "notes_on_the_results": {"notes": ["With 2% less and more volume (steps of 0.02 in ln V), and the shape and atoms relaxed, in the same magnetic order, the pressure changes by +2.14 and −1.93 GPa, which is a bulk modulus of 102 GPa. Each 1% of volume changes a by 0.37% and c by 0.27%.", "The integral of the spin density's size, which is 0.08 μB per atom, changes by −3.22% when squeezed and by +3.53% when stretched, so d ln m/d ln V is 1.69.", "Its elastic constants didn't settle whether the structure is mechanically stable, and these results are for it with its symmetry kept.", "The remaining notes are on the crystal's structure and ground state.", "The magnetic order is undecided, since the lowest states are too close to rank with confidence. DFT often gives a metal weak moments that the real one lacks, so this one's may not be real.", "The ground state leaves out spin–orbit coupling, which is strong on Rh, and can change or remove the moments, and with them the order and any gap."]}, "run_times": {"this_property": ["r²SCAN relaxation in a fixed cell, 5 runs (20 atoms, 256 k-points, spin-polarised): from 47 s (1 step) to 98 s (4 steps) on 16 vCPUs (AMD EPYC), summing to 5.8 min."]}}